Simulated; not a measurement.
{"formula": "CaMg5S6", "space_group": "C2/m", "property": "refractive index and optical absorption", "method": {"name": "r²SCAN by independent particles, moved to HSE06's gap, without excitons, local fields, phonons or spin–orbit coupling", "program": "dft", "known_error": "In our tests on 54 crystals with direct gaps over 1.2 eV, it missed the refractive index measured below the gap by 3% on average, while Abbe numbers were about a quarter too high, and absorption near the edge was often only half the measured."}, "notes": ["Coordinates of k are in the reciprocal axes of the conventional cell.", "The remaining notes are on the crystal's structure and ground state.", "The gap in r²SCAN is typically 20 to 30% too narrow, by our tests."], "structure": {"cell": {"a": 6.482, "b": 11.235, "c": 6.477, "beta": 109.46}, "sites": [["Ca", "2a", 0, 0, 0], ["Mg", "2d", 0, 0.5, 0.5], ["Mg", "4g", 0, 0.3324, 0], ["Mg", "4h", 0, 0.1666, 0.5], ["S", "4i", 0.2592, 0, 0.7395], ["S", "8j", 0.2408, 0.3267, 0.7446]], "relaxed_in": "r²SCAN", "starting_structure": "a calculated one from the Alexandria database"}, "values": {"refractive_index_at_long_wavelengths": 2.23, "electronic_permittivity": 4.96, "refractive_index_at_589_nm": 2.3, "birefringence_at_long_wavelengths": 0.001, "birefringence_at_589_nm": 0.002, "abbe_number": 24, "onset_of_direct_absorption_at_1_per_μm_eV": 4.71, "onset_above_band_gap_eV": 0.58, "onset_of_direct_absorption_at_10_per_μm_eV": 5.31, "direct_absorption_at_589_nm_per_μm": 0, "efficiency_of_an_ideal_solar_cell_0.5_μm_thick_by_direct_absorption_percent": 0.0}, "ground_state": {"method": "r²SCAN", "program": "dft", "energy_above_hull_meV_per_atom": 22, "magnetic_order": "none"}, "notes_on_the_results": {"notes": ["Every transition is moved up by 0.36 eV, which makes the least direct gap 4.53 eV, as in HSE06. The band gap in HSE06 is 4.13 eV, and without phonons nothing is absorbed between the two.", "The transition across r²SCAN's least direct gap, at a point near k = (0, 0.9, 0), is forbidden or nearly so: its Kane energy 2|p|²/m is under 0.01 eV. The first transition at that point whose mean Kane energy is 1 eV or more lies 1.21 eV higher.", "The polarisations' onsets lie close together: their spread, from where one reaches 1 per μm to where all do, is 0.02 eV.", "Up to 12 eV, the mean ε₂, smoothed, has a peak of 15 at 6.3 eV.", "The onsets share the error of HSE06's gap. In our tests on crystals other than halides to which it gave 4 to 6 eV, HSE06 missed 14 measured band gaps by 0.4 eV on average, nearly always too narrow, and 28 edges of absorption by as much, either way."]}, "run_times": {"this_property": ["HSE06 single point with band energies (12 atoms, 3×3×3 k-mesh, bands at 7 k-points): 17 s on 16 vCPUs (AMD EPYC).", "r²SCAN single point with independent-particle optics, 2 runs (12 atoms, 100 k-points): 14 s (1 k-point for the optics, 29 empty bands) and 9.1 min (50 empty bands) on 4 vCPUs (AMD EPYC).", "Together these used 42 vCPU-minutes."]}}